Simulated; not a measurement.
{"series": "Core levels after adsorption of CHx on bare Ir(111)", "what_changes": "the number of H", "about": "These values are gathered from the members' own records, and the series may have further members that aren't given here. A pair of members is compared in the methods that have both. The methods disagree on it if two put it in opposite orders, each by more than any stated margin, and it's otherwise too close to tell if one is within that margin. Signs are counted likewise. A percentage is null where the mean size is within the margin. Agreement between methods doesn't show that they're right.", "quantities": [{"quantity": "C 1s binding energy from the Fermi level, in eV", "methods_and_checks": ["Plane-wave PAW DFT in VASP 6.6.1, as the difference of total energies with and without a core hole, corrected on a surface for the hole's periodic images. Each functional takes the same structure, which r²SCAN+rVV10 in our DFT code relaxed, mostly from a learned potential's proposal. Each element's binding energies are tied to one measured line, so the functionals' agreement on their size shows little, and it's their changes between members that test them. The runs have a frozen core, and on our test molecules r²SCAN's 2p shifts of Al, Si, P and S were on average 6 to 7% larger than all-electron PySCF's, by up to 0.6 eV, and some metals' were off by as large a share or more. A small shift whose initial- and final-state parts nearly cancel can be off by a larger one. A member with unlike atoms of an element gives the sort that its note names. Unless the quantity names an element, that atom can be of another element from one member to the next, as the one that binds comes first. Outside metals each face has its own zero, its vacuum level, so a change of binding energy between faces includes that of their potentials, and spectra wouldn't show it as it stands. Members can differ in their site and coverage, and their own records have the known errors."], "members": [{"member": "CH2", "note": "1s of C in CH2, bonded to 2 H, and to 2 Ir of the surface", "r²SCAN": 282.98, "RPBE": 283.09, "PBEsol": 283.18}, {"member": "CH3", "note": "1s of C in CH3, bonded to 3 H, and to Ir of the surface", "r²SCAN": 282.53, "RPBE": 282.65, "PBEsol": 282.65}], "agreement": {"margin": 0.1, "all methods": {"on_each_member's_sign": {"agree": 2, "disagree": 0}, "on_each_pair's_order": {"agree": 1, "disagree": 0}}, "RPBE against r²SCAN": {"on_each_member's_sign": {"agree": 2, "disagree": 0}, "on_each_pair's_order": {"agree": 1, "disagree": 0}, "mean_difference": 0.115, "mean_absolute_difference_as_percent_of_the_mean_size": 0.0, "mean_absolute_difference_in_changes_between_members_as_percent_of_their_mean_size": 2.2}, "PBEsol against r²SCAN": {"on_each_member's_sign": {"agree": 2, "disagree": 0}, "on_each_pair's_order": {"agree": 1, "disagree": 0}, "mean_difference": 0.16, "mean_absolute_difference_as_percent_of_the_mean_size": 0.1, "mean_absolute_difference_in_changes_between_members_as_percent_of_their_mean_size": 17.8}}}, {"quantity": "shift from the substrate's own line, of a surface atom that the species has changed, in eV", "methods_and_checks": ["Plane-wave PAW DFT in VASP 6.6.1, as the difference of total energies with and without a core hole, corrected on a surface for the hole's periodic images. Each functional takes the same structure, which r²SCAN+rVV10 in our DFT code relaxed, mostly from a learned potential's proposal. Each element's binding energies are tied to one measured line, so the functionals' agreement on their size shows little, and it's their changes between members that test them. The runs have a frozen core, and on our test molecules r²SCAN's 2p shifts of Al, Si, P and S were on average 6 to 7% larger than all-electron PySCF's, by up to 0.6 eV, and some metals' were off by as large a share or more. A small shift whose initial- and final-state parts nearly cancel can be off by a larger one. A member with unlike atoms of an element gives the sort that its note names. Unless the quantity names an element, that atom can be of another element from one member to the next, as the one that binds comes first. Outside metals each face has its own zero, its vacuum level, so a change of binding energy between faces includes that of their potentials, and spectra wouldn't show it as it stands. Members can differ in their site and coverage, and their own records have the known errors."], "members": [{"member": "CH2", "note": "4f7/2 of surface Ir bonded to 9 Ir, and to C of the species", "r²SCAN": -0.29, "RPBE": -0.29, "PBEsol": -0.29}, {"member": "CH3", "note": "4f7/2 of surface Ir bonded to 9 Ir, and to C of the species", "r²SCAN": -0.32, "RPBE": -0.31, "PBEsol": -0.31}], "agreement": {"margin": 0.1, "all methods": {"on_each_member's_sign": {"agree": 2, "disagree": 0}, "on_each_pair's_order": {"agree": 0, "disagree": 0, "too_close_to_tell": 1}}, "RPBE against r²SCAN": {"on_each_member's_sign": {"agree": 2, "disagree": 0}, "on_each_pair's_order": {"agree": 0, "disagree": 0, "too_close_to_tell": 1}, "mean_difference": 0.005, "mean_absolute_difference_as_percent_of_the_mean_size": 1.6, "mean_absolute_difference_in_changes_between_members_as_percent_of_their_mean_size": null}, "PBEsol against r²SCAN": {"on_each_member's_sign": {"agree": 2, "disagree": 0}, "on_each_pair's_order": {"agree": 0, "disagree": 0, "too_close_to_tell": 1}, "mean_difference": 0.005, "mean_absolute_difference_as_percent_of_the_mean_size": 1.6, "mean_absolute_difference_in_changes_between_members_as_percent_of_their_mean_size": null}}}]}